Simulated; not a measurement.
{"formula": "SrFe2I8", "space_group": "C2/m", "property": "magnetic ordering temperature, exchange couplings and magnons", "method": {"name": "r²SCAN+U+rVV10 (U = 2.5 eV on Fe) fit to collinear orders' energies, with a classical Monte Carlo", "program": "The DFT code and UppASD 6.0.2", "known_error": "On oxides and fluorides with a U it was mostly too low, and came within a quarter of the measured ordering temperature for 7 of 9 in our first test but only 1 of 11 in a second, where it gave 0.1 to 2 times the measured one, and it was far too high for a ferromagnetic iodide."}, "notes": ["The couplings are from the energies of collinear orders, with the relaxed crystal held. 16 runs were made, in cells of up to 22 atoms. The k-meshes have 12 to 24 points.", "The magnons are from linear spin-wave theory without anisotropy.", "The Curie–Weiss temperature is much rougher than an ordering temperature, and can have the wrong sign where couplings compete.", "A coupling's neighbours are the number of such pairs that an atom of its first site has, on average.", "With the same couplings, quantum spins S would have mean-field and Curie–Weiss temperatures (S + 1)/S times as large as these classical ones.", "With a U the couplings and magnons may still be too strong. Classical spins order too low, which can hide that in the temperature.", "The values leave out spin–orbit coupling.", "The remaining notes are on the crystal's structure and ground state.", "In our tests on five chlorides and bromides, the gap in r²SCAN with a U was up to 1.5 eV too narrow.", "r²SCAN+U+rVV10 can choose the wrong magnetic order, or give one to a crystal that really has none."], "caution": "The crystal's structure or ground state is in some doubt; see the notes after the results.", "values": {"neel_temperature_K": 37, "mean_field_temperature_K": 67, "curie_weiss_temperature_K": -103, "model_keeps_the_order": true, "magnon_bandwidth_meV": 8.2, "fastest_magnon_speed_km_per_s": 4.1, "slowest_magnon_speed_km_per_s": 1.8, "mean_spins_with_what_they_induce_μB": {"Fe": 5.0}, "chief_couplings": [{"pair": "Fe–Fe", "distance_Å": 5.23, "neighbours": 2, "spins": "opposed", "J_meV": -2.18}, {"pair": "Fe–Fe", "distance_Å": 5.64, "neighbours": 1, "spins": "parallel", "J_meV": -1.11}, {"pair": "Fe–Fe", "distance_Å": 7.03, "neighbours": 2, "spins": "opposed", "J_meV": -6.56}, {"pair": "Fe–Fe", "distance_Å": 7.17, "neighbours": 2, "spins": "parallel", "J_meV": 0.65}, {"pair": "Fe–Fe", "distance_Å": 7.95, "neighbours": 1, "spins": "parallel", "J_meV": -1.92}, {"pair": "Fe–Fe", "distance_Å": 8.55, "neighbours": 2, "spins": "parallel", "J_meV": -1.41}, {"pair": "Fe–Fe", "distance_Å": 8.81, "neighbours": 4, "spins": "opposed", "J_meV": -1.12}]}, "structure": {"cell": {"a": 15.408, "b": 8.549, "c": 7.165, "beta": 94.79}, "sites": [["Sr", "2a", 0, 0, 0], ["Fe", "4i", 0.178, 0, 0.6293], ["I", "4i", 0.1817, 0, 0.2709], ["I", "4i", 0.3329, 0, 0.7695], ["I", "8j", 0.0938, 0.2444, 0.7308]], "relaxed_in": "r²SCAN+U+rVV10 (U = 2.5 eV on Fe)", "starting_structure": "a calculated one from the Alexandria database"}, "ground_state": {"method": "r²SCAN+U+rVV10", "program": "dft", "energy_above_hull_meV_per_atom": 89, "magnetic_order": "antiferromagnetic"}, "notes_on_the_results": {"notes": ["They are fitted to E = −Σ J e·e over pairs of unit vectors, so a positive J favours parallel spins. There are 7 couplings, out to 8.8 Å, which take in those of longer bonds. The fit misses the energies by 0.10 meV per spin, where those energies span 22 meV per spin.", "All of one atom's couplings add up to: Fe +17.4 meV. In such a sum each counts as positive where it favours this order. In the model, parallel spins lie 22 meV per spin above this order, with the structure held.", "In the model this order is stable against every small turn, so no spiral, canting or other order lies lower.", "The remaining notes are on the crystal's structure and ground state.", "The crystal's relaxation moved far from the starting structure."]}, "run_times": {"this_property": ["r²SCAN+U+rVV10 single point, 14 runs (22 atoms, spin-polarised): from 9 s to 33 s (both of those: 12 k-points) on 16 vCPUs, summing to 4.8 min.", "r²SCAN+U+rVV10 single point, 2 runs (11 atoms, 24 k-points, spin-polarised): 34 to 45 s each on 4 vCPUs (Intel Xeon).", "UppASD, classical Heisenberg Monte Carlo temperature scan with the model's ground state and spin waves (4 spins and 28 couplings per cell, supercells of some thousands of spins): 35 s on 16 vCPUs (AMD EPYC).", "Together these used 92 vCPU-minutes."]}}